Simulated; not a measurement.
{"formula": "BaIn6", "space_group": "P4/nbm", "property": "optical response and colour of a metal", "method": {"name": "r²SCAN", "program": "dft", "known_error": "In our tests on 21 metals, its reflectance near 633 nm missed the measured one by 4 percentage points in the median, but by 19 to 28 in copper, TiN and AuAl₂, and in an earlier test by 38 in VN."}, "notes": ["The spectrum is that of independent particles, without local fields or spin–orbit coupling. The free electrons' damping isn't calculated, but taken as 0.1 eV. The transitions between bands are smeared by 0.1 eV, and their lifetimes, which would smooth peaks and dips, are left out.", "A reflectance is a flat surface's at normal incidence, and the colour is that of its mirror reflection in daylight. They and ε are means over polarisations. The film is free-standing and has that mean ε, and the sunlight is AM1.5G. The sphere is far smaller than the wavelength, and a value for a range is a mean over photon energy.", "The lowest plasmon is taken as the first energy at which ε₁ rises through zero with an ε₂ under 2, or under 5 if that zero is sharp. The strongest peak of energy loss can lie far higher. Over 8 eV ε₁ often grazes zero, so the plasmon can be many eV wide, and another zero could have counted. Its energy hasn't been tested against measurement."], "structure": {"origin_choice": 2, "cell": {"a": 6.86, "c": 8.886}, "sites": [["Ba", "2c", 0.75, 0.25, 0], ["In", "4g", 0.25, 0.25, 0.1642], ["In", "8m", 0.0528, 0.9472, 0.3501]], "relaxed_in": "r²SCAN", "starting_structure": "a calculated one from the Alexandria database"}, "values": {"unscreened_plasma_energy_of_free_electrons_eV": 3.66, "least_unscreened_plasma_energy_over_polarisations_eV": 2.4, "polarisation_of_plasmon_and_onset": "across c", "lowest_plasmon_eV": 10.5, "interband_onset_eV": null, "reflectance_percent": {"450 nm": 67, "550 nm": 64, "633 nm": 63, "650 nm": 63}, "permittivity_at_633_nm": {"ε1": -3.3, "ε2": 29}, "interband_ε2": {"0.5 eV": 44, "0.75 eV": 37, "1 eV": 45, "1.25 eV": 39, "1.5 eV": 32, "2 eV": 29, "3 eV": 14, "5 eV": 3.2}, "plasmonic_quality_−ε1/ε2_at_633_nm": 0.11, "colour_CIELAB": {"L*": 84, "a*": -1, "b*": -2, "C*": 2}, "sunlight_absorbed_by_an_opaque_piece_percent": 35, "daylight_through_a_10_nm_film_percent": 14, "width_of_hyperbolic_range_eV": 0.0, "absorption_of_a_small_sphere_in_water_um2_per_um3": {"400 to 700 nm": 11, "700 to 1350 nm": 3.8}, "mean_interband_ε2_from_800_to_2500_nm": 39}, "ground_state": {"method": "r²SCAN", "program": "dft", "energy_above_hull_meV_per_atom": 36, "magnetic_order": "none"}, "notes_on_the_results": {"notes": ["The free electrons' plasma energy is 3.66 eV (4.1 across c and 2.4 along c). The plasmon is given for light polarised across c, where the crystal conducts best. With the transitions between bands, the lowest plasmon lies at 10.50 eV, where that polarisation's ε₁ rises through zero and ε₂, with the free electrons' part, is 0.25.", "For light polarised across c, the ε₂ of the transitions between bands is already over 1 at 0.3 eV, the lowest energy that is looked at, so no onset is given. A clear window, in which it stays under 1 just above the plasmon, is looked for only where the plasmon lies under 5 eV.", "At 633 nm, by axis, ε is −8.4 + 25i across c and 7.1 + 38i along c. Depending on the polarisation, it reflects 64% across c and 61% along c, a contrast of 3 points.", "The absorption of a small sphere of it in water has no strong, clear peak between 0.5 and 5 eV, but rises to 126 μm² per μm³ by 5 eV. The sphere's plasmon needs ε₁ near −3.5 and a small ε₂.", "From 0.47 eV to 2.16 eV, ε₁ is negative for one polarisation and positive for another. But to count as hyperbolic it has to be larger in size than ε₂ in both, and no such range is 0.05 eV wide. Within that stretch it comes nearest at 0.64 eV, where ε is −22 + 47i across c and 16 + 33i along c."]}, "run_times": {"this_property": ["r²SCAN single point with independent-particle optics (14 atoms, 150 k-points, 75-point k-mesh for the optics, 213 bands, k·p interpolation between the k-points): 2.2 min on 4 vCPUs (AMD EPYC)."]}}